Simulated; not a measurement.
{"formula": "Ta4NbCr", "space_group": "P4/mmm", "property": "magnetic moments under pressure", "method": {"name": "r²SCAN, from cells of slightly less and more volume with the shape and atoms relaxed, at 0 K", "program": "dft", "known_error": "In our tests of r²SCAN on three strongly magnetic metals, the net moment's fall with pressure was within 12% of the measured one in two of them, but three times too small in YFe₂, and in 29 crystals whose d ln m/d ln V was 1 or more, another meta-GGA found no magnetic order in half, and typically differed by a factor of two in the rest."}, "notes": ["The values leave out spin–orbit coupling.", "The remaining notes are on the crystal's structure and ground state.", "r²SCAN puts the magnetic metals Cr, Fe and Co too low in energy beside many of their compounds, so one that has been made can seem unstable, most of all where that element is among its competing phases.", "r²SCAN can give a metal moments that are too large, or that the real one lacks, and can choose the wrong order."], "caution": "The crystal's structure or ground state is in some doubt; see the notes after the results.", "values": {"log_moment_slope_with_log_volume": 7.01, "hydrostatic_bulk_modulus_GPa": 193}, "structure": {"cell": {"a": 3.214, "c": 9.865}, "sites": [["Ta", "2g", 0, 0, 0.3488], ["Ta", "2h", 0.5, 0.5, 0.1705], ["Nb", "1a", 0, 0, 0], ["Cr", "1d", 0.5, 0.5, 0.5]], "relaxed_in": "r²SCAN", "starting_structure": "a calculated one from the Alexandria database"}, "ground_state": {"method": "r²SCAN", "program": "dft", "energy_above_hull_meV_per_atom": 61, "magnetic_order": "ferromagnetic", "kind_of_order_is_decided_in_this_method": false}, "notes_on_the_results": {"notes": ["With 2% less and more volume (steps of 0.02 in ln V), and the shape and atoms relaxed, in the same magnetic order, the pressure changes by +4.01 and −3.71 GPa, which is a bulk modulus of 193 GPa. Each 1% of volume changes a by 0.35% and c by 0.30%.", "The integral of the spin density's size, which is 0.23 μB per atom, changes by −13.58% when squeezed and by +14.45% when stretched, so d ln m/d ln V is 7.01. The net moment changes by −0.075 and +0.069 μB per formula unit.", "The remaining notes are on the crystal's structure and ground state.", "The magnetic order is undecided, since the lowest states are too close to rank with confidence."]}, "run_times": {"this_property": ["r²SCAN relaxation in a fixed cell, 5 runs (6 atoms, 864 k-points, spin-polarised): from 17 s to 30 s (both of those: 3 steps) on 16 vCPUs (Intel Xeon), summing to 1.9 min."]}}